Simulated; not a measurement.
{"formula": "Cs3Na(CO3)2", "space_group": "P-3m1", "property": "refractive index and optical absorption", "method": {"name": "r²SCAN by independent particles, moved to HSE06's gap, without excitons, local fields, phonons or spin–orbit coupling", "program": "dft", "known_error": "In our tests on 54 crystals with direct gaps over 1.2 eV, it missed the refractive index measured below the gap by 3% on average, while Abbe numbers were about a quarter too high, and absorption near the edge was often only half the measured."}, "notes": ["Local fields, which are strong in a molecule or a molecular ion, would lower the index most along its bonds, and can halve the birefringence, though they hardly changed a carbonate's.", "The remaining notes are on the crystal's structure and ground state.", "The gap in r²SCAN is typically 20 to 30% too narrow, by our tests."], "structure": {"cell": {"a": 6.001, "c": 7.125}, "sites": [["Cs", "1a", 0, 0, 0], ["Cs", "2d", "1/3", "2/3", 0.2674], ["Na", "1b", 0, 0, 0.5], ["C", "2d", "1/3", "2/3", 0.7059], ["O", "6i", 0.2087, 0.7913, 0.705]], "relaxed_in": "r²SCAN", "starting_structure": "a calculated one from the Alexandria database"}, "values": {"refractive_index_at_long_wavelengths": 1.61, "electronic_permittivity": 2.59, "refractive_index_at_589_nm": 1.62, "refractive_index_at_589_nm_by_polarisation": {"across c": 1.66, "along c": 1.55}, "birefringence_at_long_wavelengths": 0.096, "birefringence_at_589_nm": 0.102, "abbe_number": 59, "onset_of_direct_absorption_at_1_per_μm_eV": 6.4, "onset_above_band_gap_eV": 1.26, "onset_of_direct_absorption_at_10_per_μm_eV": 7.63, "direct_absorption_at_589_nm_per_μm": 0, "efficiency_of_an_ideal_solar_cell_0.5_μm_thick_by_direct_absorption_percent": 0.0}, "ground_state": {"method": "r²SCAN", "program": "dft", "energy_above_hull_meV_per_atom": 40, "magnetic_order": "none"}, "notes_on_the_results": {"notes": ["Every transition is moved up by 1.11 eV, which makes the least direct gap 5.14 eV, as in HSE06. That is also its band gap.", "The transition across r²SCAN's least direct gap, at Γ, is forbidden or nearly so: its Kane energy 2|p|²/m is under 0.01 eV. The first transition at that point whose mean Kane energy is 1 eV or more lies 1.25 eV higher.", "Direct absorption that is under 1 per μm, but can still matter in a thick piece, begins at the least direct gap of 5.14 eV.", "Some polarisation reaches 1 per μm at 6.38 eV, and at 6.91 eV all of them do, a spread of 0.53 eV. By axis, it is first reached at 6.38 eV across c and 6.91 eV along c.", "Up to 12 eV, the mean ε₂, smoothed by 0.1 eV, has peaks of 3.7 at 8.7 eV and 1.8 at 10.0 eV.", "The onsets share the error of HSE06's gap. In our tests on crystals other than halides to which it gave 4 to 6 eV, HSE06 missed 14 measured band gaps by 0.4 eV on average, nearly always too narrow, and 28 edges of absorption by as much, either way."]}, "run_times": {"this_property": ["HSE06 single point with band energies (12 atoms, 3×3×3 k-mesh, bands at 4 k-points): 12 s on 16 vCPUs (Intel Xeon).", "r²SCAN single point with independent-particle optics (12 atoms, 100 k-points, 85 bands, k·p interpolation between the k-points): 18 s on 4 vCPUs (Intel Xeon).", "r²SCAN single point with independent-particle optics (12 atoms, 100 k-points, 1 k-point for the optics, 24 empty bands): 16 s on 4 vCPUs (Intel Xeon).", "Together these used 5.5 vCPU-minutes."]}}